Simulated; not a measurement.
{"formula": "EuMnOS", "space_group": "P6_3mc", "property": "magnetic ordering temperature, exchange couplings and magnons", "method": {"name": "r²SCAN+U (U = 5.4 eV on Eu and 1.7 eV on Mn) linear response, with a classical Monte Carlo", "program": "The DFT code and UppASD 6.0.2", "known_error": "In our tests its ordering temperature was within a fifth of the measured one for two antiferromagnetic insulators of Eu, but up to nearly twice it for two ferromagnetic ones and for MnF₂, and 14 to 41% too low for 9 of 12 insulators of 3d elements."}, "notes": ["These values belong to the calculated collinear order, which may well not be the real one, and another order would have others.", "In our tests on weakly coupled magnets, this response put near neighbours' couplings up to 4 meV too far in favour of the calculated order, which can be more than europium's whole coupling in a salt.", "The spins are turned slightly, with all the electrons free to relax, and the energy is mapped on E = −Σ J e·e over pairs of unit vectors, so a positive J favours parallel spins.", "The response is on a k-mesh of 72 points, with 172 empty bands and a smearing of 0.05 eV.", "The model leaves out anisotropy, which can hold a collinear order against a small gain.", "The Curie–Weiss temperature is much rougher than an ordering temperature, and can have the wrong sign where couplings compete.", "A coupling's neighbours are the number of such pairs that an atom of its first site has, on average.", "With a U the couplings and magnons may still be too strong. Classical spins order too low, which can hide that in the temperature.", "The remaining notes are on the crystal's structure and ground state.", "r²SCAN can make the volume of a compound of divalent Eu 5% too small.", "r²SCAN puts europium's filled 4f states too high, so the real gap may be much wider than r²SCAN's.", "r²SCAN can choose the wrong magnetic order, or give one to a crystal that really has none."], "caution": "Some of these results are doubtful; see the notes after them.", "values": {"neel_temperature_K": null, "mean_field_temperature_K": null, "curie_weiss_temperature_K": -259, "model_keeps_the_order": false, "magnon_bandwidth_meV": null, "mean_spins_with_what_they_induce_μB": {"Eu": 6.97, "Mn": 4.89}, "chief_couplings": [{"pair": "Eu–Mn", "distance_Å": 3.51, "neighbours": 3, "spins": "67% opposed", "J_meV": -5.1}, {"pair": "Eu–Mn", "distance_Å": 3.75, "neighbours": 3, "spins": "67% opposed", "J_meV": -6.2}, {"pair": "Eu–Eu", "distance_Å": 3.91, "neighbours": 6, "spins": "67% opposed", "J_meV": 0.8}, {"pair": "Mn–Mn", "distance_Å": 3.91, "neighbours": 6, "spins": "67% opposed", "J_meV": -18.3}, {"pair": "Mn–Mn", "distance_Å": 5.68, "neighbours": 2, "spins": "parallel", "J_meV": -1.1}, {"pair": "Mn–Mn", "distance_Å": 6.9, "neighbours": 12, "spins": "67% opposed", "J_meV": -0.3}]}, "structure": {"cell": {"a": 3.913, "c": 11.362}, "sites": [["Eu", "2b", "1/3", "2/3", 0], ["Mn", "2a", 0, 0, 0.2365], ["O", "2a", 0, 0, 0.0662], ["S", "2b", "1/3", "2/3", 0.3135]], "relaxed_in": "r²SCAN", "starting_structure": "a calculated one from the Alexandria database"}, "ground_state": {"method": "r²SCAN", "program": "dft", "energy_above_hull_meV_per_atom": 0, "magnetic_order": "antiferromagnetic", "kind_of_order_is_decided_in_this_method": false}, "notes_on_the_results": {"notes": ["In this calculation it is an insulator.", "All of one atom's couplings add up to: Eu +8.42, Mn +50.7 meV. In such a sum each counts as positive where it favours this order. The model fades them out between 7 and 14 Å, and each sum is of the faded ones, though the chief couplings are given whole. Pairs that the crystal's symmetry relates have different couplings in this order, which no Heisenberg model on a rigid lattice would give. One cause may be that the order strains the cell, so that the pairs' lengths differ from those listed by up to 0.03 Å. The couplings are therefore averaged, and then add up to: Eu +9.97, Mn +46.2 meV. In the model, parallel spins lie 59 meV per spin above this order, with the structure held.", "Cooled in UppASD, the model ends in a spiral or canted state, 3.2 meV per spin below this order. That gain is 18.4% of the cooled state's energy. In that state the Mn–Mn pairs at 3.91 Å that are parallel in this order have a mean cosine of −0.44, and the Mn–Mn pairs at 3.91 Å that are opposed in this order have a mean cosine of −0.44. That is for the averaged couplings. With those that were calculated, a small turn lowers this order's energy.", "In a classical Monte Carlo (UppASD) the cooled state orders at 59 K, against 219 K in mean field. Since that state isn't the collinear order that was calculated, neither of its temperatures is given as a value. Couplings from small turns may not hold so far from the calculated order, so they suggest only that turning some spins would lower it.", "With the same couplings, quantum spins that all had one S would have mean-field and Curie–Weiss temperatures (S + 1)/S times as large as these classical ones. But the model's moments differ in size, and if the real spins do too, no such factor holds.", "The remaining notes are on the crystal's structure and ground state.", "The magnetic order is undecided, since the states that were compared may fill their orbitals differently.", "In its magnetic order, a distortion shifts atoms by up to 0.03 Å, which is averaged out in the structure that is given."]}, "run_times": {"this_property": ["r²SCAN+U single point (16 atoms, 60 k-points, spin-polarised, light settings): 60 s on 4 vCPUs (Intel Xeon).", "r²SCAN+U single point with exchange couplings (16 atoms, 72 k-points, spin-polarised): 17 min on 16 vCPUs (Intel Xeon).", "UppASD, classical Heisenberg Monte Carlo temperature scan with the model's ground state (8 spins and 1,196 couplings per cell, supercells of some thousands of spins): 96 s on 16 vCPUs (AMD EPYC).", "Together these used 4.9 vCPU-hours."]}}